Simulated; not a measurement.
{"formula": "Hf4Bi2AsP", "space_group": "P-3m1", "property": "optical response and colour of a metal", "method": {"name": "r²SCAN", "program": "dft", "known_error": "In our tests on 21 metals, its reflectance near 633 nm missed the measured one by 4 percentage points in the median, but by 19 to 28 in copper, TiN and AuAl₂, and in an earlier test by 38 in VN."}, "notes": ["The spectrum is that of independent particles, without local fields or spin–orbit coupling. The free electrons' damping isn't calculated, but taken as 0.1 eV. The transitions between bands are smeared by 0.1 eV, and their lifetimes, which would smooth peaks and dips, are left out.", "A reflectance is a flat surface's at normal incidence, and the colour is that of its mirror reflection in daylight. They and ε are means over polarisations. The film is free-standing and has that mean ε, and the sunlight is AM1.5G. The sphere is far smaller than the wavelength, and a value for a range is a mean over photon energy. The dip is the lowest clear local minimum from 390 to 750 nm, and its place is only rough.", "The lowest plasmon is taken as the first energy at which ε₁ rises through zero with an ε₂ under 2, or under 5 if that zero is sharp. The strongest peak of energy loss can lie far higher. Over 8 eV ε₁ often grazes zero, so the plasmon can be many eV wide, and another zero could have counted. Its energy hasn't been tested against measurement."], "structure": {"cell": {"a": 3.885, "c": 13.354}, "sites": [["Hf", "2d", "1/3", "2/3", 0.1055], ["Hf", "2d", "1/3", "2/3", 0.4042], ["Bi", "2d", "1/3", "2/3", 0.7465], ["As", "1a", 0, 0, 0], ["P", "1b", 0, 0, 0.5]], "relaxed_in": "r²SCAN", "starting_structure": "a calculated one from the Open Quantum Materials Database"}, "values": {"unscreened_plasma_energy_of_free_electrons_eV": 2.37, "least_unscreened_plasma_energy_over_polarisations_eV": 2.07, "polarisation_of_plasmon_and_onset": "across c", "lowest_plasmon_eV": 18.01, "interband_onset_eV": null, "reflectance_percent": {"450 nm": 45, "550 nm": 44, "633 nm": 44, "650 nm": 44}, "permittivity_at_633_nm": {"ε1": 5.4, "ε2": 15}, "dip_in_reflectance": {"wavelength_nm": 480, "reflectance_percent": 43}, "interband_ε2": {"0.5 eV": 55, "0.75 eV": 43, "1 eV": 34, "1.25 eV": 28, "1.5 eV": 23, "2 eV": 15, "3 eV": 20, "5 eV": 9.8}, "colour_CIELAB": {"L*": 72, "a*": 1, "b*": -1, "C*": 2}, "sunlight_absorbed_by_an_opaque_piece_percent": 48, "daylight_through_a_10_nm_film_percent": 29, "width_of_hyperbolic_range_eV": 0.0, "absorption_of_a_small_sphere_in_water_um2_per_um3": {"400 to 700 nm": 11, "700 to 1350 nm": 5.8}, "mean_interband_ε2_from_800_to_2500_nm": 35}, "ground_state": {"method": "r²SCAN", "program": "dft", "energy_above_hull_meV_per_atom": 2, "magnetic_order": "none"}, "notes_on_the_results": {"notes": ["The free electrons' plasma energy is 2.37 eV (2.5 across c and 2.1 along c). The plasmon is given for light polarised across c, where the crystal conducts best. That polarisation's ε₁ first rises through zero at 0.46 eV, but with an ε₂ of 66 that is too damped to count as a plasmon. The lowest zero that is sharp, or has little loss, is the plasmon at 18.01 eV.", "Up to 8 eV, the mean ε₂ of the transitions between bands has a local peak of 22 at 3.1 eV. For light polarised across c, the ε₂ of the transitions between bands is already over 1 at 0.3 eV, the lowest energy that is looked at, so no onset is given. A clear window, in which it stays under 1 just above the plasmon, is looked for only where the plasmon lies under 5 eV.", "At 633 nm, depending on the polarisation, it reflects 43% across c and 45% along c, a contrast of 3 points by the unrounded values.", "The absorption of a small sphere of it in water has no strong, clear peak between 0.5 and 5 eV, but rises to 49 μm² per μm³ by 5 eV. The sphere's plasmon needs ε₁ near −3.5 and a small ε₂.", "From 3.66 eV to 4.25 eV, ε₁ is negative for one polarisation and positive for another, and that is the widest of several such stretches. But to count as hyperbolic it has to be larger in size than ε₂ in both, and no such range is 0.05 eV wide. Within that stretch it comes nearest at 4.00 eV, where ε is −1.6 + 12i across c and 1.8 + 14i along c."]}, "run_times": {"this_property": ["r²SCAN single point with independent-particle optics (8 atoms, 450 k-points, 148 bands, k·p interpolation between the k-points): 1.8 min on 4 vCPUs (AMD EPYC)."]}}